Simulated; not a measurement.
{"formula": "ZrTaMn2Ir2Al2", "space_group": "P-4m2", "property": "relaxed structure and formation energy", "method": {"name": "r²SCAN", "program": "dft", "known_error": "On magnetic metals in our tests, it missed measured formation enthalpies by 0.08 eV per atom and volumes by 2% on average. Its competing phases and elements may have used any of our builds. Put on one zero, their energies agreed within 0.13 meV per atom in nine of ten, but about one magnetic run in fifty ended in another state."}, "notes": ["A learned potential took the relaxation's first steps, and DFT finished it. No distortion of lower symmetry was looked for, except any that an order of spins or orbitals brings, so the crystal may be unstable against one.", "The values with spin–orbit coupling rest on a further run, with no atom moved and the spins started along c. All the others leave it out.", "The hull is built from a list of measured and predicted phases of these elements, in the same method. Most of those were relaxed by a learned potential and then loosely by DFT, which in a few left the potential's cell as it was.", "In our tests the cohesive energies of 22 transition metals missed by 0.4 eV per atom on average, and a compound carries its elements' errors in proportion.", "The states at the Fermi level are averaged over about 0.1 eV.", "A label such as Al1 counts that element's sites, in the structure's order.", "Our list of phases has no other structure of this formula, so none was compared.", "r²SCAN can give a metal moments that are too large, or that the real one lacks, and can choose the wrong order."], "values": {"formation_energy_eV_per_atom": -0.615, "energy_above_hull_meV_per_atom": 85, "cohesive_energy_eV_per_atom": 5.81, "band_gap_eV": 0.0, "states_at_fermi_level_per_eV_per_atom": 0.55, "unenhanced_sommerfeld_coefficient_mJ_per_K2_per_mol_of_atoms": 1.29, "density_g_per_cm3": 11.01, "volume_Å3_per_atom": 15.46, "magnetic_order": "antiferromagnetic", "kind_of_order_is_decided_in_this_method": true, "net_moment_μB_per_formula_unit": 0.0, "formation_energy_with_spin_orbit_eV_per_atom": -0.616, "band_gap_with_spin_orbit_eV": 0.0, "states_at_fermi_level_with_spin_orbit_per_eV_per_atom": 0.57, "dimensions_of_bonding": 3, "is_polar": false, "nearest_neighbours_Å": {"Ir–Al": 2.68, "Ta–Ir": 2.68, "Mn–Al": 2.69, "Ta–Mn": 2.69, "Zr–Mn": 2.75}, "neighbours": {"Zr": "4 Mn at 2.75 Å, 4 Ir at 2.76 Å and 6 Al (4 at 3.13 and 2 at 3.16 Å)", "Ta": "4 Ir at 2.68 Å, 4 Mn at 2.69 Å and 6 Al (4 at 3.13 and 2 at 3.16 Å)", "Mn": "2 Ta at 2.69 Å, 4 Al (2 at 2.69 and 2 at 2.75 Å), 2 Zr at 2.75 Å and 5 Ir (1 at 3.04 and 4 at 3.13 Å)", "Ir": "2 Ta at 2.68 Å, 4 Al (2 at 2.68 and 2 at 2.76 Å), 2 Zr at 2.76 Å and 5 Mn (1 at 3.04 and 4 at 3.13 Å)", "Al1": "4 Mn at 2.75 Å, 4 Ir at 2.76 Å, 4 Zr at 3.13 Å and 2 Ta at 3.16 Å", "Al2": "4 Ir at 2.68 Å, 4 Mn at 2.69 Å, 4 Ta at 3.13 Å and 2 Zr at 3.16 Å"}, "lowest_mixture_of_other_formulas": [{"formula": "Zr6Ir5Al7", "space_group": "P6_3/mcm", "share_of_atoms": 0.375, "formation_energy_eV_per_atom": -1.01, "structure_is_by_analogy": true}, {"formula": "Mn3Ir", "space_group": "Pm-3m", "share_of_atoms": 0.254, "formation_energy_eV_per_atom": -0.363, "structure_is_by_analogy": true}, {"formula": "MnIr2Al4", "space_group": "R-3m", "share_of_atoms": 0.182, "formation_energy_eV_per_atom": -0.848, "structure_is_from": "Alexandria"}, {"formula": "Ta3Ir", "space_group": "Pm-3n", "share_of_atoms": 0.121, "formation_energy_eV_per_atom": -0.542, "structure_is_by_analogy": true}, {"formula": "TaMn", "space_group": "Pm-3m", "share_of_atoms": 0.068, "formation_energy_eV_per_atom": -0.131, "structure_is_by_analogy": true}], "energy_above_that_mixture_meV_per_atom": 85}, "structure": {"cell": {"a": 4.426, "c": 6.315}, "sites": [["Zr", "1a", 0, 0, 0], ["Ta", "1c", 0.5, 0.5, 0.5], ["Mn", "2g", 0, 0.5, 0.258], ["Ir", "2g", 0, 0.5, 0.7395], ["Al", "1b", 0.5, 0.5, 0], ["Al", "1d", 0, 0, 0.5]], "relaxed_in": "r²SCAN", "before_relaxation": {"source": "a calculated one from the Open Quantum Materials Database", "space_group": "P-4m2", "cell": {"a": 4.365, "c": 6.194}, "sites": [["Zr", "1a", 0, 0, 0], ["Ta", "1c", 0.5, 0.5, 0.5], ["Mn", "2g", 0, 0.5, 0.2592], ["Ir", "2g", 0, 0.5, 0.7423], ["Al", "1b", 0.5, 0.5, 0], ["Al", "1d", 0, 0, 0.5]]}}, "notes_on_the_results": {"notes": ["The formation energy is relative to ω-Zr (lower in r²SCAN than its usual form), bcc Ta, antiferromagnetic δ-Mn (lower in r²SCAN than its usual form), fcc Ir and fcc Al."]}, "run_times": {"relaxation_and_ground_state": ["The learned potential PET-OMat, first guess at the structure, which DFT may not use (8 atoms): 10 s on 4 vCPUs (AMD EPYC).", "r²SCAN single point (8 atoms, 72 k-points, spin-polarised): 34 s on 4 vCPUs (Intel Xeon).", "r²SCAN relaxation, 3 runs (spin-polarised): from 30 s (8 atoms, 360 k-points, 7 steps) to 51 s (8 atoms, 294 k-points, 6 steps) on 16 vCPUs (Intel Xeon), summing to 2.2 min.", "r²SCAN single point, 6 runs (8 atoms, spin-polarised): from 25 s (392 k-points, light settings) to 47 s (720 k-points) on 4 vCPUs (Intel Xeon), summing to 3.3 min.", "r²SCAN single point, 8 runs (spin-polarised): from 9 s (16 atoms, 200 k-points, light settings) to 43 s (32 atoms, 5×5×5 k-mesh, light settings) on 16 vCPUs, summing to 3.3 min.", "r²SCAN single point with band energies (8 atoms, 720 k-points, bands at 318 k-points, spin-polarised): 29 s on 16 vCPUs (Intel Xeon).", "r²SCAN single point with density of states (8 atoms, 245 k-points, 1,960-point k-mesh for the density of states, spin-polarised): 10 s on 16 vCPUs (AMD EPYC).", "r²SCAN+SOC single point with density of states (8 atoms, 245 k-points, 1,960-point k-mesh for the density of states): 52 s on 16 vCPUs (Intel Xeon).", "Together these used 2.1 vCPU-hours."]}}